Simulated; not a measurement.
{"formula": "WMo3", "space_group": "Fm-3m", "property": "phonon spectrum", "method": {"name": "harmonic phonons by finite displacements in r²SCAN", "program": "The DFT code for the forces and phonopy 4.13 for the interpolation, with our own scripts for the force constants and sums", "known_error": "In our tests on crystals that r²SCAN makes metals without moments, the entropy at 298 K was typically 2% from the measured one and at worst 13% too low (13 crystals), the highest optical frequency at Γ, without any longitudinal shift, typically 4% and at worst 14% (14), and the zone's boundary wasn't tested."}, "notes": ["The force constants are from frozen waves at 6 distinct wavevectors, on a superlattice that is at least 12 Å across.", "The electrons are smeared by 0.15 eV, which weakens any anomaly that comes from the Fermi surface.", "The sums over the modes are given whether or not the crystal survives to each temperature, and leave out anharmonicity, thermal expansion and the electrons' part.", "The k-points can move a metal's low modes far: in our tests a denser mesh raised one by half in one metal, and made a large imaginary one real in another.", "An instability that the Fermi surface causes between the calculated wavevectors could be missed, as could a weak one to a uniform strain.", "The Debye temperature is that of a Debye spectrum with the same mean frequency, and can lie far from the usual one, which rests on the sound waves.", "The dispersion's lines are in the reciprocal axes of the conventional cell, and run from Γ up to the wave that doubles the primitive cell. A point with * is interpolated, which is least sure for the lowest branches, and can make a real mode imaginary.", "The values leave out spin–orbit coupling."], "values": {"has_imaginary_modes": false, "highest_frequency_cm-1": 267, "optical_frequencies_at_gamma_cm-1": [173, 173, 173, 200, 200, 200, 231, 231, 231], "frequencies_at_zone_boundary_cm-1": {"X": [127, 127, 132, 163, 164, 164, 194, 194, 225, 259, 267, 267], "L": [133, 133, 164, 167, 167, 213, 225, 225, 225, 228, 240, 240]}, "dispersion_cm-1": {"(ζ, 0, 0)": {"ζ = 0": [0, 0, 0, 173, 173, 173, 200, 200, 200, 231, 231, 231], "ζ = 1/4*": [42, 42, 85, 176, 176, 187, 200, 200, 212, 233, 234, 234], "ζ = 1/2": [79, 79, 145, 176, 176, 192, 200, 200, 223, 244, 244, 244], "ζ = 3/4*": [110, 110, 146, 172, 172, 188, 196, 196, 209, 260, 260, 260], "ζ = 1": [127, 127, 132, 163, 164, 164, 194, 194, 225, 259, 267, 267]}, "(ζ, ζ, 0)": {"ζ = 0": [0, 0, 0, 173, 173, 173, 200, 200, 200, 231, 231, 231], "ζ = 1/4*": [56, 68, 109, 175, 184, 187, 201, 209, 215, 233, 233, 237], "ζ = 1/2": [109, 121, 151, 167, 182, 196, 199, 216, 225, 227, 239, 251], "ζ = 3/4*": [135, 137, 138, 169, 177, 183, 183, 203, 225, 249, 256, 258], "ζ = 1": [127, 127, 132, 163, 164, 164, 194, 194, 225, 259, 267, 267]}, "(ζ, ζ, ζ)": {"ζ = 0": [0, 0, 0, 173, 173, 173, 200, 200, 200, 231, 231, 231], "ζ = 1/8*": [41, 41, 70, 178, 179, 179, 202, 203, 203, 233, 233, 233], "ζ = 1/4*": [78, 78, 125, 183, 183, 186, 209, 211, 211, 233, 237, 237], "ζ = 3/8*": [114, 114, 156, 176, 176, 201, 218, 220, 220, 232, 241, 241], "ζ = 1/2": [133, 133, 164, 167, 167, 213, 225, 225, 225, 228, 240, 240]}}, "density_of_states": {"bin_width_cm-1": 20, "percent_of_modes": [0, 0, 1, 1, 2, 4, 11, 6, 15, 15, 15, 14, 15, 1]}, "mean_frequency_cm-1": 190, "mean_frequency_by_element_cm-1": {"W": 147, "Mo": 204}, "debye_temperature_of_the_mean_frequency_K": 364, "widest_gap_cm-1": 0, "zero_point_energy_meV_per_atom": 35.3, "vibrational_free_energy_meV_per_atom": {"50 K": 35, "100 K": 33, "200 K": 18, "298 K": -7, "600 K": -127, "1000 K": -345}, "vibrational_entropy_J_per_K_mol_atoms": {"50 K": 1.4, "100 K": 7.6, "200 K": 20.1, "298 K": 29.0, "600 K": 45.8, "1000 K": 58.4}, "isochoric_heat_capacity_J_per_K_mol_atoms": {"50 K": 4.3, "100 K": 14.0, "200 K": 21.3, "298 K": 23.2, "600 K": 24.5, "1000 K": 24.8}, "isochoric_specific_heat_at_298_K_J_per_g_K": 0.197, "mean_on_site_force_constant_N_per_m": {"W": 251, "Mo": 244}, "rms_displacement_along_one_axis_at_298_K_Å": {"W": 0.05, "Mo": 0.051}, "rms_displacement_along_one_axis_at_0_K_Å": {"W": 0.026, "Mo": 0.03}}, "structure": {"cell": {"a": 6.311}, "sites": [["W", "4a", 0, 0, 0], ["Mo", "4b", 0.5, 0.5, 0.5], ["Mo", "8c", 0.25, 0.25, 0.25]], "relaxed_in": "r²SCAN", "starting_structure": "a calculated one from the Open Quantum Materials Database"}, "ground_state": {"method": "r²SCAN", "program": "dft", "energy_above_hull_meV_per_atom": 1, "magnetic_order": "none"}, "notes_on_the_results": {"notes": ["The zone's boundary is listed only where a wave doubles the cell. The softest mode there has 83% of its kinetic energy on W and 17% on Mo, and moves the atoms mostly across the wavevector. W moves furthest.", "The spectrum has no gap wider than 6 cm⁻¹."]}, "run_times": {"this_property": ["r²SCAN single point (4 atoms, 3,456 k-points): 13 s on 4 vCPUs (AMD EPYC).", "r²SCAN single point, 11 runs: from 31 s (4 atoms, 3,456 k-points) to 2.3 min (16 atoms, 864 k-points) on 16 vCPUs (AMD EPYC), summing to 13 min.", "phonopy, phonon spectrum and thermal properties from given force constants (4 atoms): 2 s on 4 vCPUs (Intel Xeon).", "phonopy, phonon density of states from given force constants (4 atoms): 2 s on 4 vCPUs (Intel Xeon).", "phonopy, phonon dispersion from given force constants (4 atoms): 2 s on 4 vCPUs (Intel Xeon).", "Together these used 3.5 vCPU-hours."]}}